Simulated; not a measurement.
{"formula": "ZnSeO4", "space_group": "Cmcm", "property": "phonon spectrum", "method": {"name": "harmonic phonons by finite displacements in r²SCAN", "program": "The DFT code for the forces and phonopy 4.13 for the interpolation, with our own scripts for the force constants and sums", "known_error": "In our tests of r²SCAN on insulators without moments, the highest optical frequency at Γ, without any longitudinal shift, was typically 1.3% from the measured one (91 crystals) and the entropy at 298 K 1.2% (62), with nine in ten within about 6 and 4%, but one soft polar mode was 30% too low."}, "notes": ["The force constants are from frozen waves at 8 distinct wavevectors, on a superlattice that is at least 10 Å across.", "The LO–TO splitting is from Born charges and ε∞ found by perturbation theory with r²SCAN.", "The optical frequencies at Γ are without the shift of the longitudinal modes.", "The sums over the modes are given whether or not the crystal survives to each temperature, and leave out anharmonicity and thermal expansion.", "An instability between the calculated wavevectors could be missed, as could a weak one to a uniform strain.", "The Debye temperature is that of a Debye spectrum with the same mean frequency, and can lie far from the usual one, which rests on the sound waves.", "The dispersion's lines are in the reciprocal axes of the conventional cell, and run from Γ up to the wave that doubles the primitive cell. A point with * is interpolated, which is least sure for the lowest branches, and can make a real mode imaginary. At ζ = 0 the longitudinal modes have their shift for that direction.", "Wavevectors q are in the reciprocal axes of the conventional cell. After ≡ comes the shortest equivalent one.", "The remaining notes are on the crystal's structure and ground state.", "The gap in r²SCAN is typically 20 to 30% too narrow, by our tests."], "structure": {"cell": {"a": 5.482, "b": 8.143, "c": 6.526}, "sites": [["Zn", "4a", 0, 0, 0], ["Se", "4c", 0, 0.3509, 0.25], ["O", "8f", 0, 0.2437, 0.0391], ["O", "8g", 0.2456, 0.4723, 0.25]], "relaxed_in": "r²SCAN", "starting_structure": "a calculated one from the Open Quantum Materials Database"}, "values": {"has_imaginary_modes": false, "highest_frequency_cm-1": 952, "optical_frequencies_at_gamma_cm-1": [89, 118, 121, 127, 138, 146, 166, 184, 188, 190, 194, 256, 257, 321, 324, 345, 360, 376, 381, 387, 395, 412, 412, 468, 497, 750, 765, 792, 802, 875, 888, 902, 926], "highest_longitudinal_frequency_at_gamma_cm-1": 952, "frequencies_at_zone_boundary_cm-1": {"q = (0, 0, 1/2)": [66, 66, 71, 71, 98, 98, 123, 123, 176, 176, 177, 177, 221, 221, 246, 246, 331, 331, 365, 365, 369, 369, 391, 391, 410, 410, 508, 508, 757, 757, 797, 797, 879, 879, 942, 942], "q = (1, 0, 0) ≡ (0, 1, 0)": [67, 74, 92, 114, 129, 132, 133, 138, 144, 170, 175, 189, 200, 222, 228, 238, 260, 301, 344, 348, 359, 394, 402, 416, 424, 444, 486, 499, 753, 774, 819, 820, 898, 900, 918, 936], "q = (1, 0, 1/2) ≡ (0, 1, 1/2)": [70, 70, 112, 112, 137, 137, 149, 149, 151, 151, 177, 177, 201, 201, 232, 232, 274, 274, 356, 356, 375, 375, 404, 404, 431, 431, 496, 496, 763, 763, 819, 819, 910, 910, 916, 916], "q = (1/2, 1/2, 0)": [76, 80, 90, 100, 124, 135, 139, 141, 165, 192, 195, 216, 227, 228, 231, 248, 277, 315, 353, 357, 368, 383, 383, 403, 405, 438, 458, 509, 773, 786, 803, 832, 889, 910, 911, 919], "q = (1/2, 1/2, 1/2)": [91, 91, 103, 103, 121, 121, 141, 141, 182, 182, 201, 201, 226, 226, 232, 232, 299, 299, 357, 357, 374, 374, 393, 393, 412, 412, 494, 494, 779, 779, 816, 816, 889, 889, 925, 925]}, "dispersion_cm-1": {"(ζ, 0, 0)": {"ζ = 0": [0, 0, 0, 89, 121, 127, 138, 146, 155, 166, 184, 190, 194, 254, 256, 257, 321, 324, 345, 376, 381, 382, 387, 395, 411, 412, 468, 497, 750, 792, 802, 873, 875, 888, 902, 926], "ζ = 1/2*": [81, 83, 92, 100, 126, 136, 140, 152, 159, 189, 189, 226, 231, 233, 234, 247, 272, 298, 342, 362, 368, 384, 387, 406, 414, 431, 474, 497, 777, 784, 803, 842, 889, 908, 912, 914], "ζ = 1": [67, 74, 92, 114, 129, 132, 133, 138, 144, 170, 175, 189, 200, 222, 228, 238, 260, 301, 344, 348, 359, 394, 402, 416, 424, 444, 486, 499, 753, 774, 819, 820, 898, 900, 918, 936]}, "(0, ζ, 0)": {"ζ = 0": [0, 0, 0, 89, 118, 121, 127, 138, 146, 166, 184, 188, 190, 211, 257, 271, 321, 324, 345, 360, 376, 383, 387, 395, 412, 464, 468, 497, 750, 765, 792, 824, 875, 902, 926, 945], "ζ = 1/2*": [50, 54, 89, 95, 116, 117, 131, 134, 161, 164, 173, 189, 206, 208, 247, 261, 277, 323, 354, 354, 369, 374, 399, 407, 413, 459, 460, 510, 752, 769, 809, 822, 885, 901, 922, 941], "ζ = 1": [67, 74, 92, 114, 129, 132, 133, 138, 144, 170, 175, 189, 200, 222, 228, 238, 260, 301, 344, 348, 359, 394, 402, 416, 424, 444, 486, 499, 753, 774, 819, 820, 898, 900, 918, 936]}, "(0, 0, ζ)": {"ζ = 0": [0, 0, 0, 89, 118, 121, 136, 146, 161, 166, 184, 188, 190, 194, 256, 257, 324, 345, 347, 360, 376, 381, 387, 395, 411, 412, 497, 515, 750, 765, 792, 802, 875, 888, 926, 952], "ζ = 1/4*": [31, 34, 53, 86, 115, 116, 119, 136, 163, 172, 185, 189, 190, 219, 246, 257, 326, 338, 356, 357, 377, 380, 383, 395, 410, 411, 500, 514, 752, 763, 794, 800, 876, 885, 932, 949], "ζ = 1/2": [66, 66, 71, 71, 98, 98, 123, 123, 176, 176, 177, 177, 221, 221, 246, 246, 331, 331, 365, 365, 369, 369, 391, 391, 410, 410, 508, 508, 757, 757, 797, 797, 879, 879, 942, 942]}}, "density_of_states": {"bin_width_cm-1": 50, "percent_of_modes": [1, 8, 13, 11, 11, 4, 3, 14, 8, 4, 2, 0, 0, 0, 0, 6, 5, 4, 7, 0]}, "mean_frequency_cm-1": 389, "mean_frequency_by_element_cm-1": {"Zn": 159, "Se": 341, "O": 458}, "debye_temperature_of_the_mean_frequency_K": 745, "widest_gap_cm-1": 235, "branch_groups": [{"branches": 28, "range_cm-1": [0, 515], "kinetic_energy_percent": {"O": 62, "Zn": 21, "Se": 17}}, {"branches": 8, "range_cm-1": [750, 952], "kinetic_energy_percent": {"O": 84, "Se": 15}}], "zero_point_energy_meV_per_atom": 72.3, "vibrational_free_energy_meV_per_atom": {"50 K": 72, "100 K": 70, "200 K": 60, "298 K": 43, "600 K": -44, "1000 K": -215}, "vibrational_entropy_J_per_K_mol_atoms": {"50 K": 1.5, "100 K": 5.4, "200 K": 13.5, "298 K": 20.1, "600 K": 34.6, "1000 K": 46.6}, "isochoric_heat_capacity_J_per_K_mol_atoms": {"50 K": 3.3, "100 K": 8.4, "200 K": 14.9, "298 K": 18.4, "600 K": 22.6, "1000 K": 24.0}, "isochoric_specific_heat_at_298_K_J_per_g_K": 0.528, "mean_on_site_force_constant_N_per_m": {"Zn": 128, "Se": 923, "O": 265}, "rms_displacement_along_one_axis_at_298_K_Å": {"Zn": 0.096, "Se": 0.074, "O": 0.097}, "rms_displacement_along_one_axis_at_0_K_Å": {"Zn": 0.046, "Se": 0.035, "O": 0.059}, "rms_displacement_by_axis_at_298_K_Å": {"Zn": {"a": 0.11, "b": 0.088, "c": 0.09}, "Se": {"a": 0.067, "b": 0.073, "c": 0.083}, "O": {"a": 0.097, "b": 0.096, "c": 0.097}}}, "ground_state": {"method": "r²SCAN", "program": "dft", "energy_above_hull_meV_per_atom": 0, "magnetic_order": "none"}, "notes_on_the_results": {"notes": ["The zone's boundary is listed only where a wave doubles the cell. The softest mode there has 56% of its kinetic energy on Zn, 26% on Se and 18% on O, and moves the atoms mostly along a. Zn moves furthest."]}, "run_times": {"this_property": ["r²SCAN single point, 15 runs (12 atoms, 128 k-points): 13 to 22 s each on 4 vCPUs (AMD EPYC), summing to 5.0 min.", "r²SCAN single point, 60 runs: from 11 s (24 atoms, 64 k-points) to 28 s (48 atoms, 32 k-points) on 16 vCPUs (AMD EPYC), summing to 16 min.", "r²SCAN DFPT permittivity and Born charges with their ground state (12 atoms, 60 k-points, further k-points of its own for the field's response): 11 s on 16 vCPUs (AMD EPYC).", "phonopy, phonon spectrum and thermal properties from given force constants (12 atoms): 3 s on 4 vCPUs (AMD EPYC).", "phonopy, phonon density of states from given force constants (12 atoms): 2 s on 4 vCPUs (AMD EPYC).", "phonopy, phonon dispersion from given force constants (12 atoms): 1 s on 4 vCPUs (AMD EPYC).", "Together these used 4.7 vCPU-hours."]}}